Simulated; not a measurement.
{"formula": "Ru6Ga5Al", "space_group": "Cmmm", "property": "plasma frequency and Fermi velocity", "method": {"name": "r²SCAN", "program": "The DFT code and BoltzTraP2 26.3.1", "known_error": "In our tests on 28 metals, its plasma frequencies missed the measured ones by 13% in the median and were mostly too high, most of all in the magnets Fe and FeSn, at 1.7 and 2.6 times the measured."}, "notes": ["BoltzTraP2 interpolated the bands from 10958 irreducible k-points. The sums over the Fermi surface are at 300 K, without spin–orbit coupling. The plasma frequency is Drude's, unscreened. All electrons are taken to have one mean free path λ, which isn't calculated. Correlations that make electrons heavier are left out."], "structure": {"cell": {"a": 4.238, "b": 12.716, "c": 5.984}, "sites": [["Ru", "4k", 0, 0, 0.248], ["Ru", "8n", 0, 0.3327, 0.2508], ["Ga", "2b", 0.5, 0, 0], ["Ga", "4i", 0, 0.1666, 0], ["Ga", "4j", 0, 0.1645, 0.5], ["Al", "2c", 0.5, 0, 0.5]], "relaxed_in": "r²SCAN", "starting_structure": "a calculated one from the Alexandria database"}, "values": {"plasma_frequency_eV": 6.62, "rms_fermi_velocity_1e5_m_per_s": 5.13, "resistivity_times_mean_free_path_1e-16_ohm_m2": 6.62, "lowest_plasma_frequency_eV": 6.35, "highest_plasma_frequency_eV": 6.78, "resistivity_times_mean_free_path_along_best_axis_1e-16_ohm_m2": 6.21, "resistivity_times_mean_free_path_along_worst_axis_1e-16_ohm_m2": 7.15}, "ground_state": {"method": "r²SCAN", "program": "dft", "energy_above_hull_meV_per_atom": 2, "magnetic_order": "none"}, "notes_on_the_results": {"notes": ["The plasma frequency is 6.78 eV along c, 6.74 along a and 6.35 along b, with a root mean square of 6.62. On their own k-mesh, these sums have 0.86 states per eV and atom at the Fermi level.", "The resistivity times λ is 6.21 × 10⁻¹⁶ Ω m² along c, 6.58 along a and 7.15 along b, with a harmonic mean of 6.62."]}, "run_times": {"this_property": ["r²SCAN single point with band energies, 23 runs (12 atoms, 270 k-points): from 9 s (bands at 88 k-points) to 33 s (bands at 1,012 k-points) on 16 vCPUs (AMD EPYC), summing to 8.8 min.", "BoltzTraP2, band interpolation and Boltzmann transport, 4 runs (12 atoms, 10 bands): from 8 s (88 irreducible k-points) to 15 s (1,463 irreducible k-points) on 4 vCPUs (AMD EPYC), summing to 43 s.", "BoltzTraP2, band interpolation and Boltzmann transport, 2 runs (12 atoms, 10 bands): 58 s (4,048 irreducible k-points) and 6.3 min (10,958 irreducible k-points) on 32 vCPUs.", "Together these used 6.3 vCPU-hours."]}}